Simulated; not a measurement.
{"series": "Se replaced by S, on a monolayer of WSe₂", "what_changes": "the coverage", "about": "These values are gathered from the members' own records, and the series may have further members that aren't given here. A pair of members is compared in the methods that have both. The methods disagree on it if two put it in opposite orders, each by more than any stated margin, and it's otherwise too close to tell if one is within that margin. Signs are counted likewise. A percentage is null where the mean size is within the margin. Agreement between methods doesn't show that they're right.", "quantities": [{"quantity": "the mean energy of Se(surface) + H₂S(g) → S(surface) + H₂Se(g), in eV", "methods_and_checks": ["r²SCAN+rVV10, on the lowest structures that a search on learned potentials and DFT's relaxations found. A mean or a change counts from the starting surface. RPBE, rev-vdW-DF2 and HSE06 are single points on the r²SCAN+rVV10 structures and lattice, and of those only rev-vdW-DF2 has dispersion. The cell keeps the untreated lattice, so a modified layer can be strained. Energies have no zero-point, thermal or spin–orbit terms, and none is a barrier. These values haven't been checked against measurements."], "members": [{"member": "0.7 per nm², or 1/16 for each (1×1) cell of the unreconstructed face", "note": "The added atoms lie on the surface, and break none of its back bonds.", "r²SCAN+rVV10": 0.05, "RPBE": -0.01, "rev-vdW-DF2": 0.01, "HSE06": 0.07}, {"member": "2.7 per nm², or 1/4 for each (1×1) cell of the unreconstructed face", "note": "The added atoms lie on the surface, and break none of its back bonds.", "r²SCAN+rVV10": 0.05, "RPBE": -0.01, "rev-vdW-DF2": 0.02, "HSE06": 0.08}, {"member": "5.3 per nm², or 1/2 for each (1×1) cell of the unreconstructed face", "note": "The added atoms lie on the surface, and break none of its back bonds.", "r²SCAN+rVV10": 0.07, "RPBE": 0.01, "rev-vdW-DF2": 0.04, "HSE06": 0.09}, {"member": "8.0 per nm², or 3/4 for each (1×1) cell of the unreconstructed face", "note": "The added atoms lie on the surface, and break none of its back bonds.", "r²SCAN+rVV10": 0.09, "RPBE": 0.03, "rev-vdW-DF2": 0.05, "HSE06": 0.11}, {"member": "10.6 per nm², or 1 for each (1×1) cell of the unreconstructed face", "note": "The added atoms lie on the surface, and break none of its back bonds.", "r²SCAN+rVV10": 0.1, "RPBE": 0.04, "rev-vdW-DF2": 0.07, "HSE06": 0.13}], "agreement": {"margin": 0.03, "all methods": {"on_each_member's_sign": {"agree": 1, "disagree": 0, "too_close_to_tell": 4}, "on_each_pair's_order": {"agree": 3, "disagree": 0, "too_close_to_tell": 7}}, "RPBE against r²SCAN+rVV10": {"on_each_member's_sign": {"agree": 1, "disagree": 0, "too_close_to_tell": 4}, "on_each_pair's_order": {"agree": 4, "disagree": 0, "too_close_to_tell": 6}, "mean_difference": -0.06, "mean_absolute_difference_as_percent_of_the_mean_size": 83.3, "mean_absolute_difference_in_changes_between_members_as_percent_of_their_mean_size": null}, "rev-vdW-DF2 against r²SCAN+rVV10": {"on_each_member's_sign": {"agree": 3, "disagree": 0, "too_close_to_tell": 2}, "on_each_pair's_order": {"agree": 3, "disagree": 0, "too_close_to_tell": 7}, "mean_difference": -0.034, "mean_absolute_difference_as_percent_of_the_mean_size": 47.2, "mean_absolute_difference_in_changes_between_members_as_percent_of_their_mean_size": null}, "HSE06 against r²SCAN+rVV10": {"on_each_member's_sign": {"agree": 5, "disagree": 0}, "on_each_pair's_order": {"agree": 3, "disagree": 0, "too_close_to_tell": 7}, "mean_difference": 0.024, "mean_absolute_difference_as_percent_of_the_mean_size": 33.3, "mean_absolute_difference_in_changes_between_members_as_percent_of_their_mean_size": null}}}, {"quantity": "the rise of the vacuum level over the slab's inside, in eV", "methods_and_checks": ["r²SCAN+rVV10, on the lowest structures that a search on learned potentials and DFT's relaxations found. A mean or a change counts from the starting surface. RPBE, rev-vdW-DF2 and HSE06 are single points on the r²SCAN+rVV10 structures and lattice, and of those only rev-vdW-DF2 has dispersion. The cell keeps the untreated lattice, so a modified layer can be strained. Energies have no zero-point, thermal or spin–orbit terms, and none is a barrier. These values haven't been checked against measurements."], "members": [{"member": "0.7 per nm², or 1/16 for each (1×1) cell of the unreconstructed face", "r²SCAN+rVV10": 0.04, "RPBE": 0.04, "rev-vdW-DF2": 0.04, "HSE06": 0.04}, {"member": "2.7 per nm², or 1/4 for each (1×1) cell of the unreconstructed face", "r²SCAN+rVV10": 0.15, "RPBE": 0.16, "rev-vdW-DF2": 0.15, "HSE06": 0.16}, {"member": "5.3 per nm², or 1/2 for each (1×1) cell of the unreconstructed face", "r²SCAN+rVV10": 0.32, "RPBE": 0.33, "rev-vdW-DF2": 0.32, "HSE06": 0.33}, {"member": "8.0 per nm², or 3/4 for each (1×1) cell of the unreconstructed face", "r²SCAN+rVV10": 0.5, "RPBE": 0.52, "rev-vdW-DF2": 0.5, "HSE06": 0.52}, {"member": "10.6 per nm², or 1 for each (1×1) cell of the unreconstructed face", "r²SCAN+rVV10": 0.71, "RPBE": 0.73, "rev-vdW-DF2": 0.71, "HSE06": 0.74}], "agreement": {"margin": 0.03, "all methods": {"on_each_member's_sign": {"agree": 5, "disagree": 0}, "on_each_pair's_order": {"agree": 10, "disagree": 0}}, "RPBE against r²SCAN+rVV10": {"on_each_member's_sign": {"agree": 5, "disagree": 0}, "on_each_pair's_order": {"agree": 10, "disagree": 0}, "mean_difference": 0.012, "mean_absolute_difference_as_percent_of_the_mean_size": 3.5, "mean_absolute_difference_in_changes_between_members_as_percent_of_their_mean_size": 3.0}, "rev-vdW-DF2 against r²SCAN+rVV10": {"on_each_member's_sign": {"agree": 5, "disagree": 0}, "on_each_pair's_order": {"agree": 10, "disagree": 0}, "mean_difference": 0.0, "mean_absolute_difference_as_percent_of_the_mean_size": 0.0, "mean_absolute_difference_in_changes_between_members_as_percent_of_their_mean_size": 0.0}, "HSE06 against r²SCAN+rVV10": {"on_each_member's_sign": {"agree": 5, "disagree": 0}, "on_each_pair's_order": {"agree": 10, "disagree": 0}, "mean_difference": 0.014, "mean_absolute_difference_as_percent_of_the_mean_size": 4.1, "mean_absolute_difference_in_changes_between_members_as_percent_of_their_mean_size": 4.1}}}]}